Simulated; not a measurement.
{"film": "Rh", "face": "Rh(211)", "precursor": "Rh(C2H4)2(acac)", "co_reactants": ["O2"], "abbreviations": {"Hacac": "acetylacetone (enol), C5H8O2", "acac": "acetylacetonate, C5H7O2"}, "about": "A calculated cycle of thermal atomic layer deposition (ALD), in growth on one face of the film itself, so it says nothing of nucleation on another material. Its values are calculated, and use a measurement only where they say so. The precursor and the process may never have been tried, and volatility wasn't calculated. * marks an adsorbed species, (g) a gas and (s) a solid. Formulas show which atoms are joined, and no multiple bonds.", "caveat": "In rev-vdW-DF2's tests of this slab with Cl, CO and an adatom, a finer k-mesh than the energies' moved an energy of adsorption by up to 0.02 eV (1.3%), a wider cell (where the site was the same) by 0.006 eV (0.4%), and more held layers by 0.03 eV (1.7%), where the percentages are of those energies' mean size. The clean slab has no moment in rev-vdW-DF2, but r²SCAN+rVV10 has a magnetic state that is 2 meV an atom lower, which isn't used.", "series": ["Thermal ALD on Rh(211) with O2, in which the metal's precursor changes", "Thermal ALD on Rh(211) from Rh(C2H4)2(acac), in which the co-reactant changes", "Thermal ALD from Rh(C2H4)2(acac) and O2, in which the film or its face changes"], "conditions": "Rh(C2H4)2(acac) at 10 Pa for 2 s, then O2 at 100 Pa for 10 s, each followed by 5 s in vacuum.", "method": {"slab": "The slab was cut from the crystal at rev-vdW-DF2's lattice (a = 3.811 Å), and is 8.4 Å thick, with its lowest 50% of atoms held. It has (111) terraces three atoms wide, between (100) steps.", "dft": "Plane-wave PAW DFT in our DFT code. Each adsorbed fragment and each step was calculated alone on a slab about 11 to 14 Å wide. Learned potentials proposed poses and paths, and rev-vdW-DF2 gave the structures and the adsorbates' harmonic vibrations. r²SCAN+rVV10, optB88-vdW and RPBE are single points on those. optB88-vdW is close kin to rev-vdW-DF2, so their agreement shows little. RPBE has no dispersion, and can leave a molecule unbound on those structures, which acts as a false barrier to its landing, so its kinetics means little for bulky precursors.", "network": "The steps were listed by rule: the loss of each ligand, the scissions of small fragments, chosen transfers of H and of ligands, and the ways to volatile products. A step outside that list may be faster. A metal complex or silane that any of our cycles doses is taken only in the pose in which it lands, even where a step makes it on the face. Some have a form that is lower by 0.2 to about 2 eV, so such a step can be far too slow. A larger ligand breaks down only by the one or two routes that a rough search with the learned potential PET-MAD found easiest, and takes H in one order. That choice matters: for one Ru precursor, adding other cycles' carbon fragments cut the growth 7 to 600 times, and the precursor's own deposition thousands of times.", "rates": "Harmonic transition-state theory, on the adsorbates' own modes less a saddle's lowest, with those under 50 cm⁻¹ raised to that, and ideal gases with their full entropy. There's no tunnelling, and equivalent paths count once. Diffusion and a molecule's landing in its adsorbed state are assumed to have no barrier. An atom joins or leaves a solid, with no barrier, as a bare adatom. On a flat face a lone one usually lies well above the solid, so the last ligand may leave more easily at a real step or island. A metal atom can also do so with one of the face's O, as at a kink, and in a further run with one halogen. Either can give etching, which may or may not be real. Where DFT's layers of a compound film's own elements, or of Al or Zn, gather into islands, atoms also pass straight between those and the solids, which can speed etching as well as growth, though a step's values are a lone adatom's. Other atoms first have to leave theirs.", "simulation": "Our own mean-field rate equations, with 15 sites a nm² and nothing fitted to measurements, ran from the clean face for up to 100 cycles. Residues can go on building up for thousands, so even a growth that isn't marked as still changing may later fall, or stop. By-products never return, one with a metal, Si or B but no C or H leaves no faster than its vapour pressure in that functional allows (where it isn't also a reactant, and the calculated solids and 100 Pa of O2 can make it up; RPBE's is often many powers of ten above the others', and can give false etching), and the face keeps its structure. In a cycle, residues stay on top and block the face, and a solid that their chemical potentials favour is only noted. The precursor was also run by itself, on the steps that all its cycles on this face share, and once more with its metal's carbides, nitrides, oxides and phosphides free to grow and one atomic layer of the film within reach. Any carbon of its own can also become graphite, with no barrier, in a third such run, and in no other. In those three its own O, and its N except on a nitride, are crowded as its other fragments are. No other solid has a surface of its own, so the model can miss the growth of an oxide that ends a real window. The cycles ended sooner only where they repeated exactly, or were very slow to integrate. Any others are marked as still changing if their deposit varied by over 5% plus 0.005 atoms a nm² in the last 30, unless they swing. A swing's mean can depend on the time steps. Bare foreign adatoms that are under 1e-20 a site name no solid, unless the face also holds islands of them, or bare carbon chains.", "crowding": "A fragment's binding weakens as in DFT's layers of it, or of one with the same two or more atoms other than H, and steeply beyond the densest, which a small cell can make too sharp for a large ligand. Any other, and NH3, is raised by the layer's spreading pressure times its van der Waals footprint, and if it's volatile by at most its binding. Any attraction in DFT's layers is left out, unless single atoms gather into islands. A gas with a calculated vapour pressure counts as volatile above 1e-4 Pa, a sharp switch that can itself start or stop the growth. Only this cycle's own layers lend their curves, so another cycle on this face may crowd the same fragment differently. A molecule that may lie on top of the layer takes almost no room, so one that evaporates slowly can pile up past a layer. A metal complex's saddle is raised as its reactants are, and any other by the mean of its two sides. There are no hydrogen bonds between unlike species, so NH3 and H2O are hindered too much. In 5678 of our rev-vdW-DF2 calculations of a fragment or a saddle in a layer of another, made after this rule was chosen, the mean rise was 0.52 eV, and 0.80 eV by this rule, whose mean error was 0.50 eV (77% of the rises' mean size). 40% of those layers were of O, CO, Cl or F, and 75% on pure metals. A full layer can jam, since a step's products need their whole size in it, which can give a false lack of growth. Growth can be very sensitive to those sizes: making one residue 7% smaller cut one cycle's a hundredfold, and giving fragments that differ only in H their own sizes, in place of one, moved some onsets by over 200 K, in several functionals alike. The model also assumes that H crowds only H, that bare metal atoms crowd only each other, that a co-reactant's own O, N, halogen, Si, B, Al or Zn species crowd only each other (but for O beside a halide or oxide precursor), and that all the rest crowd each other. In DFT's layers those groups do crowd each other. The assumption stands in for a real layer's defects and for reactions on top of it, so the groups' amounts can add up to more than a real face holds. One further run has a single group. Where a layer was calculated in two cells, and its lone fragment binds more strongly in the wider one than in the narrower, that gain is left out, as is any smaller repulsion."}, "checks_against_measurements": ["This model missed our pass mark against published processes (70% of each outcome right, and temperatures within 50 K, better than guessing their median and 75% in order). So did an earlier version, whose cases guided its changes. It ran at its own doses, on flat faces, and is fitted to no case, but wasn't built blind to any. Growth counted, self-limited or not, at any temperature that the paper tried, unless one foreign solid stayed favoured. The figures are rev-vdW-DF2's. Its new cases are too few for a pass. Of 6 processes that grew the metal, it grew it in 3, but all of those are just old cases with one more dose. In 6 that grew an oxide or a nitride, it grew no metal, but nothing else either. For 7 precursors, its temperatures of decomposition were a mean 219 K from the published ones (42% of the absolute temperature; +162 K with its sign), or 120 K (23%; +40 K) if their carbon can become graphite, against 85 K for guessing their median. Many of the published ones are only upper bounds, and one is disputed. On the old cases, which are no test of the changes, it grew the metal in 19 of the 24 that did (RPBE in 4, and rev-vdW-DF2 in 2 if every adsorbate crowds every other), and wrongly in 3 of the 11 that didn't. It was off by 78 K (16%; +58 K) in 18 lowest reported temperatures of growth, against 47 K for guessing, and by 267 K (50%; +255 K) in 8 of decomposition, or 126 K (24%; +37 K) with graphite, against 86 K. Temperatures outside 50 to 650 °C count as those ends, and without graphite 9 of the 15 precursors didn't decompose below 650 °C. Most of the processes that grew the metal burn the ligands of Ru, Rh or Ir, and none confirms the model's growth from a chloride, or of a silicide or an aluminide.", "Against the tabulated enthalpies of 26 whole reactions of 12 precursors (halides, carbonyls and RuO₄), for each molecule of precursor, the mean absolute error was 1.57 eV (47% of the mean size) in rev-vdW-DF2, 1.59 (47%) in r²SCAN+rVV10, 1.94 (57%) in optB88-vdW and 1.76 (52%) in RPBE. Every one was too far uphill in every method, so the methods' spread doesn't show this error. VASP repeated three of them in all but RPBE, and was a further 0.05 to 0.36 eV uphill (2% to 13% of the error). In rev-vdW-DF2, 93 differences between them of over 0.3 eV (5.1 on average) were 15% off, and 95% had the right sign. So rev-vdW-DF2 missed our pass mark (0.5 eV and 15%). For 3 that burn two precursors' ligands, the mean absolute error was 5.53 eV (8.9% of the mean size) in rev-vdW-DF2, 4.46 (7.1%) in r²SCAN+rVV10, 5.67 (9.1%) in optB88-vdW and 4.88 (7.8%) in RPBE. So rev-vdW-DF2 missed our pass mark (the same).", "Against 15 barriers of small molecules on Ru, Rh, Ir and NiAl, derived from measurements (three are those of functionals that match molecular beams, one of them RPBE), the mean absolute error was 0.41 eV (46% of the mean size) in rev-vdW-DF2, 0.50 (55%) in r²SCAN+rVV10, 0.35 (39%) in optB88-vdW and 0.16 (18%) in RPBE. On average rev-vdW-DF2 put the 7 from the gas 0.56 eV (77%) too low, the 5 splittings on the surface 0.29 eV (31%) too low and the 3 recombinations 0.28 eV (22%) too high. In rev-vdW-DF2, 29 differences between them of over 0.2 eV (0.87 on average) were 58% off, and 86% had the right sign. So rev-vdW-DF2 missed our pass mark (0.2 eV and 25%, with differences under 50% off and 85% right in sign). RPBE met it. Trends between faces are barely tested. No measured case had a halogen, a precursor or a large ligand, or was on Mo or a silicide.", "Against 9 binding energies of H, O and small molecules on Ru, Rh and Ir, derived from measurements, the mean absolute error was 0.33 eV (29% of the mean size) in rev-vdW-DF2, 0.49 (43%) in r²SCAN+rVV10, 0.33 (29%) in optB88-vdW and 0.29 (25%) in RPBE. In rev-vdW-DF2, all of them were too strong. RPBE's error is mostly that of NH₃ and two alkanes, which it binds too weakly or not at all. In rev-vdW-DF2, 7 differences between them of over 0.2 eV (0.61 on average) were 25% off, and 100% had the right sign. So rev-vdW-DF2 missed our pass mark (0.2 eV and 25%, with differences under 50% off and 85% right in sign). Trends between faces are barely tested. No measured case had a halogen, a precursor or a large ligand, or was on Mo or a compound."], "this_network": {"fragments": 71, "steps": {"with a saddle": 131, "with no saddle on their lowest proposed path": 1, "with an estimated top": 2}, "layers": 12}, "how_steps_are_given": "Each functional's list is the reaction energy and the barrier (electronic, in eV), and log10 of the rate constant per second at 200, 300 and 400 °C. All are for the bare face, and count from reactants that lie apart, so crowding changes them. A rate is the constant times each reactant's coverage, and a landing's is for one site at its dose's pressure. The bonds and the prefactor are rev-vdW-DF2's, and the prefactor goes with the electronic barrier at 300 °C. The lists of fastest steps rank only scissions, chosen transfers and desorption, and not additions or most other reverse steps, which may be faster.", "cycle": {"simulation": "rev-vdW-DF2's at 275 °C", "outcome": "self-limited growth", "its last cycle's balance for each Rh atom, to two figures, without traces but with side reactions, which an endless supply of gas can make huge": "Rh(C2H4)2(acac)(g) + 5.4 O2(g) → Rh(s) + 1.2 C2H4(g) + 3.4 CO2(g) + 3.1 CO(g) + 2.2 H2(g) + 2.8 H2O(g)", "route": "One closed route along that cycle's net flows, for one unit of Rh. Others run beside it, so its net reaction needn't be the balance.", "net": {"reaction": "Rh(C2H4)2(acac)(g) + 23/4 O2(g) → Rh(s) + 2 C2H4(g) + 5 CO2(g) + 7/2 H2O(g)", "electronic energy, and free energy at 200, 300 and 400 °C with each gas at 1 bar, in eV": {"rev-vdW-DF2": [-23.35, -25.87, -26.39, -26.9], "r²SCAN+rVV10": [-22.86, -25.37, -25.89, -26.4], "optB88-vdW": [-23.28, -25.79, -26.31, -26.82], "RPBE": [-23.48, -25.99, -26.51, -27.02]}, "agreement": "The functionals agree on the sign at 300 °C, where they differ by up to 0.62 eV, or 2% of its mean size.", "by_other_methods": {"about": "Enthalpy at 298 K, partly from measurement. The gases and the solid's free atoms are in each method, in Gaussians, with rev-vdW-DF2's vibrations. The atoms condense by their elements' measured enthalpies of sublimation (CRC Handbook, 2000), and a compound forms from its elements in rev-vdW-DF2. It has no spin–orbit coupling, whose lowering of a heavy atom would put deposition further downhill. No rate or simulation uses it. Against the tabulated enthalpies of 12 reductions of gaseous halides and oxides by H₂, the mean absolute error was 0.46 eV (20% of the mean size) in ωB97M-V, 0.55 (23%) in ωB97M(2) and 0.35 (15%) in CCSD(T). So ωB97M-V missed our pass mark (0.5 eV and 15%). On the 26 reactions by which the slabs' methods were checked, the mean absolute error was 0.72 eV (21% of the mean size) in ωB97M-V, 0.85 (25%) in ωB97M(2) and 0.32 (9.4%) in CCSD(T). On the 3 that burn ligands, the mean absolute error was 1.68 eV (2.7% of the mean size) in ωB97M-V, 1.68 (2.7%) in ωB97M(2) and 0.32 (2.1%) in CCSD(T) (on the 1 that gave a value). No scored case had Rh or Ir.", "enthalpy_at_25_°C_eV": {"CCSD(T)": -25.35, "ωB97M-V": -25.13, "ωB97M(2)": -24.78}}}, "doses": [{"dose": "Rh(C2H4)2(acac)", "sum": "Rh(C2H4)2(acac)(g) + 11/2 O* → Rh(s) + 2 C2H4(g) + 2 CO2(g) + 7/2 H2O(g) + 3 C*", "steps": [{"step": "Rh(C2H4)2(acac)(g) → Rh(C2H4)2(acac)*", "rev-vdW-DF2": [-2.76, 0.0, 3.7, 3.7, 3.6], "r²SCAN+rVV10": [-3.37, 0.0, 3.7, 3.7, 3.6], "optB88-vdW": [-2.76, 0.0, 3.7, 3.7, 3.6], "RPBE": [-0.04, 0.0, -2.3, -2.4, -2.4]}, {"step": "Rh(C2H4)2(acac)* → Rh(C2H4)(acac)* + C2H4*", "note": "Its top is the highest of several saddles.", "rev-vdW-DF2": [-1.49, 10.5, 11.1, 11.5], "r²SCAN+rVV10": [-1.57, 0.37, 10.2, 10.8, 11.3], "optB88-vdW": [-1.4, 0.3, 10.8, 11.4, 11.7], "RPBE": [-1.4, 0.38, 10.0, 10.7, 11.1], "bonds_at_the_saddle": "Rh–C 3.06 Å", "log10_prefactor": 14.0}, {"step": "Rh(C2H4)(acac)* → Rh(C2H4)* + acac*", "rev-vdW-DF2": [-0.33, 0.31, 10.0, 10.5, 10.9], "r²SCAN+rVV10": [-0.29, 0.33, 9.8, 10.4, 10.8], "optB88-vdW": [0.32, 9.9, 10.5, 10.9], "RPBE": [-0.77, 0.16, 11.5, 11.8, 12.1], "bonds_at_the_saddle": "Rh–O 2.97 Å", "log10_prefactor": 13.3}, {"step": "acac* → CH3C(O)CHC(CH2)O* + H*", "rev-vdW-DF2": [-0.22, 0.56, 7.7, 8.5, 9.0], "r²SCAN+rVV10": [-0.31, 0.52, 8.1, 8.8, 9.3], "optB88-vdW": [-0.15, 0.68, 6.4, 7.4, 8.2], "RPBE": [0.04, 0.82, 4.9, 6.2, 7.1], "bonds_at_the_saddle": "C–H 1.45 Å", "log10_prefactor": 13.4}, {"step": "CH3C(O)CHC(CH2)O* → CH2C(O)CHC(CH2)O* + H*", "rev-vdW-DF2": [-0.23, 0.53, 8.3, 9.0, 9.6], "r²SCAN+rVV10": [-0.37, 0.48, 8.8, 9.4, 9.9], "optB88-vdW": [-0.19, 0.59, 7.7, 8.5, 9.2], "RPBE": [0.18, 0.84, 5.0, 6.4, 7.3], "bonds_at_the_saddle": "C–H 1.42 Å", "log10_prefactor": 13.7}, {"step": "CH2C(O)CHC(CH2)O* → CH2C(O)CHC(CH)O* + H*", "rev-vdW-DF2": [-0.08, 0.58, 8.1, 9.0, 9.6], "r²SCAN+rVV10": [-0.18, 0.55, 8.4, 9.3, 9.8], "optB88-vdW": [0.03, 0.69, 6.9, 8.0, 8.8], "RPBE": [0.11, 0.78, 6.0, 7.3, 8.1], "bonds_at_the_saddle": "C–H 1.61 Å", "log10_prefactor": 14.1}, {"step": "CH2C(O)CHC(CH)O* → CH2C(O)CHC(C)O* + H*", "rev-vdW-DF2": [-0.25, 0.59, 8.3, 9.2, 9.8], "r²SCAN+rVV10": [-0.29, 0.62, 8.0, 9.0, 9.6], "optB88-vdW": [-0.18, 0.69, 7.2, 8.3, 9.1], "RPBE": [-0.32, 0.57, 8.6, 9.4, 10.0], "bonds_at_the_saddle": "C–H 1.46 Å", "log10_prefactor": 14.4}, {"step": "CH2C(O)CHC(C)O* → CHC(O)CHC(C)O* + H*", "rev-vdW-DF2": [0.17, 0.86, 5.3, 6.6, 7.6], "r²SCAN+rVV10": [0.09, 0.85, 5.4, 6.7, 7.7], "optB88-vdW": [0.29, 0.99, 4.0, 5.6, 6.7], "RPBE": [0.39, 1.09, 2.9, 4.7, 6.0], "bonds_at_the_saddle": "C–H 1.61 Å", "log10_prefactor": 14.2}, {"step": "CHC(O)CHC(C)O* → CC(O)CHC(C)O* + H*", "rev-vdW-DF2": [-0.59, 0.54, 9.0, 9.8, 10.4], "r²SCAN+rVV10": [-0.66, 0.52, 9.1, 9.9, 10.4], "optB88-vdW": [-0.49, 0.62, 8.1, 9.0, 9.7], "RPBE": [-0.63, 0.51, 9.3, 10.0, 10.6], "bonds_at_the_saddle": "C–H 1.53 Å", "log10_prefactor": 14.5}, {"step": "CC(O)CHC(C)O* → CHC(C)O* + CCO*", "rev-vdW-DF2": [0.15, 1.38, 0.2, 2.7, 4.5], "r²SCAN+rVV10": [0.2, 1.6, -2.2, 0.8, 2.8], "optB88-vdW": [0.11, 1.29, 1.1, 3.5, 5.1], "RPBE": [-0.28, 1.0, 4.3, 6.1, 7.3], "bonds_at_the_saddle": "C–C 1.95 Å", "log10_prefactor": 14.8}, {"step": "CHC(C)O* → CCO* + CH*", "rev-vdW-DF2": [-0.44, 0.91, 4.3, 5.9, 7.1], "r²SCAN+rVV10": [-0.55, 0.96, 3.8, 5.5, 6.7], "optB88-vdW": [-0.31, 1.03, 3.0, 4.9, 6.2], "RPBE": [-0.28, 1.11, 2.2, 4.2, 5.6], "bonds_at_the_saddle": "C–C 1.88 Å", "log10_prefactor": 13.9}, {"step": "Rh(C2H4)* → Rh* + C2H4*", "rev-vdW-DF2": [-0.04, 0.5, 7.5, 8.4, 9.0], "r²SCAN+rVV10": [-0.1, 0.49, 7.6, 8.5, 9.0], "optB88-vdW": [-0.01, 0.52, 7.3, 8.2, 8.8], "RPBE": [0.11, 0.75, 4.9, 6.2, 7.1], "bonds_at_the_saddle": "Rh–C 3.67 Å", "log10_prefactor": 12.8}, {"step": "C2H4* → C2H4(g)", "times": "2", "rev-vdW-DF2": [1.63, 1.63, -0.6, 2.3, 4.4], "r²SCAN+rVV10": [1.88, 1.88, -3.2, 0.2, 2.5], "optB88-vdW": [1.56, 1.56, 0.1, 2.9, 4.8], "RPBE": [0.93, 0.93, 6.9, 8.5, 9.6], "log10_prefactor": 16.6}, {"step": "CCO* → CO* + C*", "times": "2", "rev-vdW-DF2": [-0.96, 0.45, 8.7, 9.5, 10.1], "r²SCAN+rVV10": [-1.08, 0.47, 8.5, 9.4, 10.0], "optB88-vdW": [-0.93, 0.45, 8.7, 9.5, 10.1], "RPBE": [-1.0, 0.44, 8.8, 9.6, 10.2], "bonds_at_the_saddle": "C–C 1.90 Å", "log10_prefactor": 13.5}, {"step": "CH* → C* + H*", "rev-vdW-DF2": [-0.16, 0.72, 6.8, 7.9, 8.7], "r²SCAN+rVV10": [-0.24, 0.72, 6.8, 7.9, 8.7], "optB88-vdW": [-0.09, 0.81, 5.8, 7.1, 8.0], "RPBE": [-0.11, 0.77, 6.2, 7.5, 8.3], "bonds_at_the_saddle": "C–H 1.37 Å", "log10_prefactor": 14.2}, {"step": "Rh* → Rh(s)", "reaction_energy_eV": {"rev-vdW-DF2": -0.4, "r²SCAN+rVV10": -0.39, "optB88-vdW": -0.38}}, {"step": "CO* + O* → CO2*", "times": "2", "rev-vdW-DF2": [0.62, 1.23, -1.0, 1.3, 2.9], "r²SCAN+rVV10": [0.47, 1.14, -0.1, 2.0, 3.5], "optB88-vdW": [0.7, 1.29, -1.7, 0.7, 2.4], "RPBE": [1.05, 1.63, -5.2, -2.2, -0.1], "bonds_at_the_saddle": "C–O 1.89 Å", "log10_prefactor": 12.1}, {"step": "CO2* → CO2(g)", "times": "2", "rev-vdW-DF2": [0.69, 0.69, 9.2, 10.5, 11.4], "r²SCAN+rVV10": [1.05, 1.05, 5.5, 7.4, 8.7], "optB88-vdW": [0.61, 0.61, 10.0, 11.2, 11.9], "RPBE": [-0.37, 0.0, 13.0, 13.1, 13.1], "log10_prefactor": 16.6}, {"step": "H* + O* → OH*", "times": "7", "rev-vdW-DF2": [-0.11, 0.82, 5.0, 6.4, 7.4], "r²SCAN+rVV10": [-0.13, 0.86, 4.5, 6.1, 7.1], "optB88-vdW": [-0.13, 0.88, 4.3, 5.9, 7.0], "RPBE": [-0.14, 0.95, 3.6, 5.3, 6.5], "bonds_at_the_saddle": "O–H 1.46 Å", "log10_prefactor": 13.6}, {"step": "2 OH* → H2O* + O*", "times": "7/2", "rev-vdW-DF2": [0.6, 0.68, 6.3, 7.4, 8.1], "r²SCAN+rVV10": [0.72, 0.75, 5.6, 6.7, 7.6], "optB88-vdW": [0.62, 0.68, 6.3, 7.3, 8.1], "RPBE": [0.54, 0.8, 5.0, 6.3, 7.2], "bonds_at_the_saddle": "O–H 1.30 Å, H–O 1.16 Å", "log10_prefactor": 13.3}, {"step": "H2O* → H2O(g)", "times": "7/2", "rev-vdW-DF2": [0.65, 0.65, 8.3, 9.4, 10.0], "r²SCAN+rVV10": [0.8, 0.8, 6.8, 8.1, 8.9], "optB88-vdW": [0.65, 0.65, 8.3, 9.3, 10.0], "RPBE": [0.23, 0.23, 12.8, 13.0, 13.1], "log10_prefactor": 15.1}]}, {"dose": "O2", "sum": "23/4 O2(g) + 3 C* → 3 CO2(g) + 11/2 O*", "steps": [{"step": "O2(g) → O2*", "times": "23/4", "rev-vdW-DF2": [-2.22, 0.0, 5.2, 5.1, 5.1], "r²SCAN+rVV10": [-2.15, 0.0, 5.2, 5.1, 5.1], "optB88-vdW": [-2.24, 0.0, 5.2, 5.1, 5.1], "RPBE": [-1.64, 0.0, 5.2, 5.1, 5.1]}, {"step": "O2* → 2 O*", "times": "23/4", "rev-vdW-DF2": [-2.45, 0.23, 10.8, 11.2, 11.5], "r²SCAN+rVV10": [-2.6, 0.33, 9.7, 10.3, 10.7], "optB88-vdW": [-2.46, 0.2, 11.1, 11.4, 11.7], "RPBE": [-2.34, 0.22, 10.9, 11.3, 11.6], "bonds_at_the_saddle": "O–O 1.72 Å", "log10_prefactor": 13.2}, {"step": "C* + O* → CO*", "times": "3", "rev-vdW-DF2": [-0.45, 1.25, -0.7, 1.6, 3.3], "r²SCAN+rVV10": [1.33, -1.5, 1.0, 2.7], "optB88-vdW": [-0.59, 1.19, 0.0, 2.2, 3.7], "RPBE": [-0.75, 1.32, -1.4, 1.0, 2.8], "bonds_at_the_saddle": "C–O 2.04 Å", "log10_prefactor": 12.7}, {"step": "CO* + O* → CO2*", "times": "3", "values": "as above"}, {"step": "CO2* → CO2(g)", "times": "3", "values": "as above"}]}]}, "competing_reactions": {"fastest_steps_of_each_reactant_and_ligand": {"Rh(C2H4)2(acac)*": [{"step": "Rh(C2H4)2(acac)* → Rh(C2H4)(acac)* + C2H4*", "values": "as above"}, {"step": "Rh(C2H4)2(acac)* → Rh(C2H4)2* + acac*", "rev-vdW-DF2": [-1.41, 0.44, 9.8, 10.7, 11.2], "r²SCAN+rVV10": [-1.46, 0.53, 8.9, 9.9, 10.6], "optB88-vdW": [-1.34, 0.37, 10.5, 11.3, 11.8], "RPBE": [-1.57, 0.17, 12.6, 13.0, 13.1], "bonds_at_the_saddle": "Rh–O 2.71 Å", "log10_prefactor": 14.5}, {"step": "Rh(C2H4)2(acac)* → Rh(CH3C(O)CHC(CH2)O)(C2H4)2* + H*", "rev-vdW-DF2": [-1.35, 9.8, 10.3, 10.6], "r²SCAN+rVV10": [-1.52, 0.31, 10.2, 10.6, 10.8], "optB88-vdW": [-1.19, 0.42, 9.0, 9.6, 10.0], "RPBE": [-0.92, 0.48, 8.4, 9.1, 9.6], "bonds_at_the_saddle": "C–H 1.45 Å", "log10_prefactor": 13.3}, {"step": "Rh(C2H4)2(acac)* → Rh(C2H4)2(acac)(g)", "rev-vdW-DF2": [2.76, 2.76, -10.0, -4.9, -1.3], "r²SCAN+rVV10": [3.37, 3.37, -16.5, -10.2, -5.9], "optB88-vdW": [2.76, 2.76, -10.0, -4.9, -1.3], "RPBE": [0.04, 0.04, 13.0, 13.1, 13.1], "log10_prefactor": 19.4}], "O2*": [{"step": "O2* → 2 O*", "values": "as above"}, {"step": "O2* → O2(g)", "rev-vdW-DF2": [2.22, 2.22, -6.6, -2.6, 0.2], "r²SCAN+rVV10": [2.15, 2.15, -5.9, -2.0, 0.7], "optB88-vdW": [2.24, 2.24, -6.9, -2.8, 0.0], "RPBE": [1.64, 1.64, -0.4, 2.5, 4.5], "log10_prefactor": 16.9}], "C2H4*": [{"step": "C2H4* → CH2CH* + H*", "rev-vdW-DF2": [0.0, 0.44, 9.3, 9.9, 10.3], "r²SCAN+rVV10": [-0.04, 0.44, 9.2, 9.8, 10.3], "optB88-vdW": [0.01, 0.47, 8.9, 9.6, 10.1], "RPBE": [0.04, 0.48, 8.8, 9.5, 10.0], "bonds_at_the_saddle": "C–H 1.66 Å", "log10_prefactor": 13.7}, {"step": "C2H4* → 2 CH2*", "rev-vdW-DF2": [0.31, 1.12, 1.7, 3.7, 5.1], "r²SCAN+rVV10": [0.3, 1.17, 1.1, 3.2, 4.7], "optB88-vdW": [0.29, 1.12, 1.6, 3.6, 5.1], "RPBE": [0.28, 1.11, 1.8, 3.8, 5.2], "bonds_at_the_saddle": "C–C 1.97 Å", "log10_prefactor": 13.5}, {"step": "C2H4* + O* → CH2CH* + OH*", "rev-vdW-DF2": [-0.12, 1.2, 1.2, 3.1, 4.5], "r²SCAN+rVV10": [-0.17, 1.21, 1.1, 3.0, 4.4], "optB88-vdW": [-0.12, 1.29, 0.2, 2.3, 3.8], "RPBE": [-0.1, 1.58, -2.9, -0.2, 1.6], "bonds_at_the_saddle": "C–H 1.35 Å, H–O 1.26 Å", "log10_prefactor": 13.6}, {"step": "C2H4* → C2H4(g)", "values": "as above"}], "acac*": [{"step": "acac* → CH3C(O)CHC(CH2)O* + H*", "values": "as above"}, {"step": "acac* + O* → CH3C(O)CHC(CH2)O* + OH*", "rev-vdW-DF2": [-0.33, 0.9, 3.1, 4.5, 5.5], "r²SCAN+rVV10": [-0.44, 0.91, 3.0, 4.4, 5.5], "optB88-vdW": [-0.28, 0.94, 2.7, 4.2, 5.2], "RPBE": [-0.1, 1.2, -0.2, 1.8, 3.3], "bonds_at_the_saddle": "C–H 1.47 Å, H–O 1.16 Å", "log10_prefactor": 12.4}]}, "the_precursor_alone": {"about": "One dose and purge of the precursor on the clean face at 400 °C, in rev-vdW-DF2's simulation.", "gases_given_off_less_taken_up_per_nm2": {"H2(g)": 12, "CO(g)": 4.5, "C2H4(g)": 2.4, "Rh(C2H4)2(acac)(g)": -2.2}, "left_on_each_nm2": {"C*": 3.6, "C2*": 3.6}, "one_of_its_routes": "Rh(C2H4)2(acac)(g) → Rh(s) + 2 C2H4(g) + 2 CO(g) + 7/2 H2(g) + 3 C*", "steps": [{"step": "Rh(C2H4)2(acac)(g) → Rh(C2H4)2(acac)*", "values": "as above"}, {"step": "Rh(C2H4)2(acac)* → Rh(C2H4)(acac)* + C2H4*", "values": "as above"}, {"step": "Rh(C2H4)(acac)* → Rh(C2H4)* + acac*", "values": "as above"}, {"step": "acac* → CH3C(O)CHC(CH2)O* + H*", "values": "as above"}, {"step": "CH3C(O)CHC(CH2)O* → CH2C(O)CHC(CH2)O* + H*", "values": "as above"}, {"step": "CH2C(O)CHC(CH2)O* → CH2C(O)CHC(CH)O* + H*", "values": "as above"}, {"step": "CH2C(O)CHC(CH)O* → CH2C(O)CHC(C)O* + H*", "values": "as above"}, {"step": "CH2C(O)CHC(C)O* → CHC(O)CHC(C)O* + H*", "values": "as above"}, {"step": "CHC(O)CHC(C)O* → CC(O)CHC(C)O* + H*", "values": "as above"}, {"step": "CC(O)CHC(C)O* → CHC(C)O* + CCO*", "values": "as above"}, {"step": "CHC(C)O* → CCO* + CH*", "values": "as above"}, {"step": "Rh(C2H4)* → Rh* + C2H4*", "values": "as above"}, {"step": "C2H4* → C2H4(g)", "times": "2", "values": "as above"}, {"step": "CCO* → CO* + C*", "times": "2", "values": "as above"}, {"step": "CO* → CO(g)", "times": "2", "rev-vdW-DF2": [2.17, 2.17, -6.7, -2.8, -0.1], "r²SCAN+rVV10": [2.37, 2.37, -8.8, -4.5, -1.6], "optB88-vdW": [2.11, 2.11, -6.1, -2.3, 0.3], "RPBE": [1.76, 1.76, -2.3, 0.9, 3.0], "log10_prefactor": 16.3}, {"step": "CH* → C* + H*", "values": "as above"}, {"step": "2 H* → H2*, with no saddle by assumption", "times": "7/2", "note": "Many starts of H2* fell apart as they relaxed on the learned potential PET-MAD, so the simulation lets it split and rejoin with no saddle, beside any path that has one. DFT didn't test that.", "reaction_energy_eV": {"rev-vdW-DF2": 0.54, "r²SCAN+rVV10": 0.6, "optB88-vdW": 0.52, "RPBE": 0.48}}, {"step": "H2* → H2(g)", "times": "7/2", "rev-vdW-DF2": [0.59, 0.59, 8.3, 9.3, 10.0], "r²SCAN+rVV10": [0.75, 0.75, 6.5, 7.8, 8.7], "optB88-vdW": [0.52, 0.52, 9.0, 9.8, 10.4], "RPBE": [0.38, 0.38, 10.5, 11.1, 11.5], "log10_prefactor": 14.4}, {"step": "Rh* → Rh(s)", "values": "as above"}]}, "by_thermodynamics": {"about": "Each reactant's most favourable overall reaction by itself or with the film, whatever its rate, among the calculated solids and this network's gases, by rev-vdW-DF2's free energy at 300 °C.", "Rh(C2H4)2(acac)": {"reaction": "Rh(C2H4)2(acac)(g) → Rh(s) + 17/4 C(s) + CO2(g) + 15/4 CH4(g)", "electronic energy, and free energy at 200, 300 and 400 °C with each gas at 1 bar, in eV": {"rev-vdW-DF2": [-3.92, -6.36, -6.82, -7.26], "r²SCAN+rVV10": [-3.89, -6.33, -6.79, -7.23], "optB88-vdW": [-3.87, -6.32, -6.78, -7.22], "RPBE": [-3.81, -6.25, -6.71, -7.15]}, "agreement": "The functionals agree on the sign at 300 °C, where they differ by up to 0.11 eV, or 2% of its mean size."}, "O2": {"reaction": "Rh(s) + O2(g) → RhO2(s)", "electronic energy, and free energy at 200, 300 and 400 °C with each gas at 1 bar, in eV": {"rev-vdW-DF2": [-2.83, -1.84, -1.65, -1.45], "r²SCAN+rVV10": [-3.03, -2.04, -1.85, -1.66], "optB88-vdW": [-3.05, -2.07, -1.87, -1.68], "RPBE": [-1.83, -0.85, -0.65, -0.46]}, "agreement": "The functionals agree on the sign at 300 °C, where they differ by up to 1.22 eV, or 81% of its mean size."}}, "decomposition_in_the_gas": {"method": "Single points in Gaussian bases in our DFT code, on PBE0-D3(BJ) structures, for the single steps that a search with the learned potential OrbMol-v2 found likeliest. Saddles have transition-state theory's rates, and bonds that break without one a ceiling, from rejoining at every collision. The rates are for 10 Pa of the vapour in 100 Pa of N2, and are forward ones alone, so less is lost where the products rejoin. Surfaces, chains and routes of several steps aren't counted, and can be far faster. Against 5 measured rates of silanes' and aluminium alkyls' eliminations at high pressure, the rates were off by a mean factor of 18.1 in ωB97M-V, 19.8 in PBE0-D3(BJ) and 86.0 in r²SCAN-D4. As free-energy barriers, in ωB97M-V, 8 differences between them of over 0.2 eV (0.68 on average) were 29% off, and 100% had the right sign. So ωB97M-V missed our pass mark (tenfold, with differences under 50% off and 85% right in sign). No transition metal's rate was checked, nor the slowing at low pressure. These rates aren't in the simulation.", "Rh(C2H4)2(acac)": {"fastest_at_400_°C": "Rh(C2H4)2(acac) → Rh(C2H4)(acac) + C2H4", "log10 of a ceiling on the calculated channels' forward rate per second at 200, 300 and 400 °C": {"ωB97M-V": [1.4, 4.4, 6.1], "PBE0-D3(BJ)": [0.0, 3.3, 5.5], "r²SCAN-D4": [-1.6, 2.0, 4.5], "ωB97M(2)": [-1.4, 2.2, 4.6], "CCSD(T)": [-1.0, 2.5, 4.9]}}, "O2": {"fastest_at_400_°C": "O2 → 2 O", "log10 of a ceiling on the calculated channels' forward rate per second at 200, 300 and 400 °C": {"ωB97M-V": [-48.3, -38.7, -32.0], "PBE0-D3(BJ)": [-49.1, -39.4, -32.5], "r²SCAN-D4": [-51.4, -41.2, -34.1], "ωB97M(2)": [-47.9, -38.4, -31.7], "CCSD(T)": [-45.8, -36.6, -30.2]}}}}, "simulated_growth": {"about": "Simulated every 25 °C. Growth is the metal's atoms a nm² in the last cycle, and counts from 0.15. It's unlimited, as in chemical vapour deposition, if it's over 30 or if a dose of the precursor by itself still deposits over a quarter as much after 200 to 1,900 s of it, on the shared steps, which lack any traps or routes that this cycle's add. That deposit may then still be changing, by tenfold or more. What one reactant deposits otherwise is named at about that share, and etching is a net loss of the metal. Such rates assume an endless supply of gas. Self-limited growth needn't be saturated, since the cycle may clear the residues that stop a reactant by itself. A window is where growth is self-limited, the metal's share of the deposit is within 9 at.% of the film's, the precursor doesn't go on depositing with its residues, and no foreign solid is named. One is named only if it's favoured at the end of every dose (in unlimited growth, of the precursor's), among the elements and the incomplete set of compounds, nearly all binary, that were calculated. The face also has to hold over one atom a nm² of each of its foreign elements, even if only in whole ligands, so a solid may be favoured within a window too. Of several, the one that gains most for each of its atoms is named, though another may be more stable. All four functionals put every checked deposition from a halide, a carbonyl or RuO4 too far uphill, by about half of its enthalpy's mean size, so a lack of growth, or etching, may be false even where they agree.", "doubt": "In the model all sites are alike, and each fragment and top has the best place that was found, so on this face every site can act as the step's edge, and the terraces have no paths of their own. The precursor's carbon has no sink in the model's main runs, so any that stays shuts the face, and limits the growth by assumption. A lack of deposition by the precursor alone, or a window's upper end, is therefore no sign that it's stable. In the other limit, if its carbon can also become graphite with no barrier, which may be too easy, the precursor alone first goes on depositing at 150 °C in rev-vdW-DF2. Only bare C atoms and chains become graphite, so any other fragments can jam the face, and delay that by over 100 K. RhO2 leaves as fast as its vapour pressure in the model allows at 350 to 425 °C in RPBE. That rate is an upper bound, and the pressure can be several powers of ten off, so any etching, onset or end of growth there is unsure. Up to 400 °C the film is etched as RhO2 in only some functionals (375 to 400 °C in RPBE), so that may be their error. At 375 °C that gas's vapour pressure is about 1e-17 Pa in rev-vdW-DF2, 1e-23 Pa in r²SCAN+rVV10, 1e-18 Pa in optB88-vdW and 1e-5 Pa in RPBE. In rev-vdW-DF2 at 75 to 150 and 325 to 650 °C the cycles leave over 1.5 units of adsorbed oxide on each nm². It's crowded by its footprint, a rough rule on which the growth can depend strongly. Near or below the simulated amounts of C* and O*, DFT's layers rebuild the face or react, so their saturation is unsure, and a real face may go on reacting. Whether rev-vdW-DF2 has a window rests on which adsorbates are assumed to crowd each other.", "rev-vdW-DF2": {"outcomes": {"50 to 75 °C": "no growth of Rh, with solid C favoured", "100 °C": "self-limited growth, with solid C favoured", "125 to 650 °C": "self-limited growth"}, "°C": [100, 150, 200, 250, 300, 350, 400], "Rh in a cycle": [1.2, 2.0, 3.1, 4.0, 3.8, 2.9, 2.9], "Rh from the precursor alone, with no sink for its carbon": [0, 0, 0, 0, 0, 0, 0], "Rh from the precursor alone, if its residues can form solids, and its carbon graphite, with no barrier": [0.02, 0.49, 5.5, 60, 500, 3200, 15000], "still_changing_in_the_last_cycle": "50 °C", "earlier_cycles_that_did_grow_where_the_last_doesn't,_if_ten_or_more": {"75 °C": 12}, "C left in broken ligands by its first dose": [13, 12, 10, 10, 10, 11, 11], "at_75_°C_where_the_cycles_give_no_growth": {"left_on_each_nm2": {"CHC(C)O*": 4.3, "RhO2*": 4.0, "O2*": 0.64, "CC(O)CHC(C)O*": 0.38}, "most_limiting_step": "CHC(C)O* → CCO* + CH*, in the dose and purge of O2. Its barrier on the bare face is 0.91 eV. Made ten times faster both ways, it raises the growth a few cycles later from 0.13 to 0.36, the most of 32 tried that pile up no residue. Over the last 20 of 200 more cycles the mean growth is 0.21 with that haste, and 0.13 without."}}, "r²SCAN+rVV10": {"outcomes": {"50 °C": "no growth of Rh, with solid C favoured", "75 to 100 °C": "no growth of Rh, with solid Rh2O3 favoured", "125 to 650 °C": "self-limited growth"}, "°C": [100, 150, 200, 250, 300, 350, 400], "Rh in a cycle": [0.021, 0.97, 2.4, 3.2, 3.4, 3.4, 3.3], "Rh from the precursor alone, with no sink for its carbon": [0, 0, 0, 0, 0, 0, 0], "Rh from the precursor alone, if its residues can form solids, and its carbon graphite, with no barrier": [0.0057, 0.1, 1.7, 19, 160, 1000, 5000], "C left in broken ligands by its first dose": [14, 14, 11, 10, 11, 11, 11], "at_100_°C_where_the_cycles_give_no_growth": {"left_on_each_nm2": {"RhO2*": 3.2, "CHC(C)O*": 3.0, "O*": 2.8, "CC(O)CHC(C)O*": 1.4}, "most_limiting_step": "CC(O)CHC(C)O* → CHC(C)O* + CCO*, in the dose and purge of Rh(C2H4)2(acac). Its barrier on the bare face is 1.60 eV. Made ten times faster both ways, it raises the growth a few cycles later from 0.02 to 0.082, the most of 32 tried that pile up no residue. Over the last 20 of 200 more cycles the mean growth is 0.083 with that haste, and 0.017 without."}}, "optB88-vdW": {"outcomes": {"50 °C": "no growth of Rh, with solid C favoured", "75 °C": "self-limited growth, with solid C favoured", "100 to 650 °C": "self-limited growth"}, "°C": [100, 150, 200, 250, 300, 350, 400], "Rh in a cycle": [1.2, 2.5, 4.2, 4.2, 4.2, 3.7, 3.5], "Rh from the precursor alone, with no sink for its carbon": [0, 0, 0, 0, 0, 0, 0], "Rh from the precursor alone, if its residues can form solids, and its carbon graphite, with no barrier": [0.019, 1.2, 11, 140, 1200, 7000, 31000], "C left in broken ligands by its first dose": [13, 13, 11, 11, 11, 11, 11], "at_50_°C_where_the_cycles_give_no_growth": {"left_on_each_nm2": {"CHC(C)O*": 5.3, "RhO2*": 4.2, "CO*": 0.74, "O2*": 0.12}, "most_limiting_step": "The face is still slowly filling with C, of which the doses remove less than they bring."}}, "RPBE": {"outcomes": {"50 to 350 °C": "no growth of Rh", "375 to 650 °C": "etching"}, "°C": [100, 150, 200, 250, 300, 350, 400], "Rh in a cycle": [0.0068, 0.0099, 0.04, 0.048, 0.056, -0.0052, -1.8], "Rh from the precursor alone, with no sink for its carbon": [0.0068, 0.0099, 0.013, 0.018, 0, 0, 0], "Rh from the precursor alone, if its residues can form solids, and its carbon graphite, with no barrier": [0.0068, 0.0099, 0.013, 0.018, 0.021, 0.025, 0.028], "C left in broken ligands by its first dose": [0.27, 0.32, 0.37, 0.35, 0.36, 0.35], "at_350_°C_where_the_cycles_give_no_growth": {"left_on_each_nm2": {"RhO2*": 4.2, "O*": 0.12}, "most_limiting_step": "Rh(C2H4)2(acac)* → Rh(C2H4)2* + acac*, in the dose and purge of Rh(C2H4)2(acac). Its barrier on the bare face is 0.17 eV. Made ten times faster both ways, it raises the growth a few cycles later from -0.0052 to 0.05, the most of 41 tried that pile up no residue. Over the last 20 of 200 more cycles the mean growth is 0.05 with that haste, and -0.0052 without."}}, "rev-vdW-DF2, if every adsorbate crowds every other": {"50 to 100 °C": "no growth of Rh, with solid C favoured", "125 to 375 °C": "no growth of Rh, with solid RhO2 favoured", "400 °C": "no growth of Rh", "425 to 650 °C": "self-limited growth"}}, "one_simulated_cycle": {"about": "Cycle 3 of rev-vdW-DF2's simulation at 275 °C, on each nm². Only the largest amounts are given.", "doses": [{"dose": "Rh(C2H4)2(acac)", "gases_given_off_less_taken_up": {"CO(g)": 12, "H2O(g)": 11, "H2(g)": 8.9, "C2H4(g)": 4.8, "Rh(C2H4)2(acac)(g)": -3.9, "CO2(g)": 3.2}, "left_after_its_purge": {"C*": 6.4, "C2*": 2.0}}, {"dose": "O2", "gases_given_off_less_taken_up": {"O2(g)": -21, "CO2(g)": 10, "H2O(g)": 0.0099}, "left_after_its_purge": {"O*": 21, "RhO2*": 0.22}}]}, "simulated_window_up_to_400_°C": {"rev-vdW-DF2": "125 to 400 °C", "r²SCAN+rVV10": "125 to 400 °C", "optB88-vdW": "100 to 400 °C", "RPBE": "none", "agreement": "The functionals disagree on whether there is one.", "rev-vdW-DF2, if every adsorbate crowds every other": "none", "what the precursor's own deposition leaves of each window if its carbon can also become graphite with no barrier": {"rev-vdW-DF2": "125 to 150 °C", "r²SCAN+rVV10": "125 to 175 °C", "optB88-vdW": "100 to 125 °C"}, "caveat": "Within rev-vdW-DF2's window, a long dose of the precursor by itself favours solid C. It might go on decomposing on that solid, which the model can't show, so a real window may end far lower.", "solids_within_a_cycle": "At 275 °C rev-vdW-DF2 favours solid C after Rh(C2H4)2(acac), by 0.89 eV an atom; and RhO2 after O2, by 0.46 eV an atom. The model keeps such atoms on top, for another dose to remove, so a real film may be less pure, or that solid.", "self-limited growth, without the window's other conditions": {"rev-vdW-DF2": "100 to 400 °C", "r²SCAN+rVV10": "125 to 400 °C", "optB88-vdW": "75 to 400 °C", "RPBE": "none"}}}